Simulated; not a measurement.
{"formula": "Pd7CuSb2", "space_group": "I4/mmm", "property": "Bader charges", "method": {"name": "r²SCAN, with Bader's analysis of the density", "program": "our DFT code", "known_error": "In our tests on over 100 crystals, our DFT code's and VASP's mean charges of an element differed by 0.01 e in the median, and by about 0.3 e at most, in perchlorates, where our DFT code's match a calculation with all the electrons."}, "notes": ["Sites are numbered by element in the order of the structure's list, and are given only where an element's atoms differ by 0.05 e or more.", "A Bader charge is not an oxidation state: in a salt it's usually smaller, and in an alloy it also counts how the atoms share the space.", "Our own script averages the atoms' charges, and gives any maximum of the density on a bond between two like atoms of a non-metal or metalloid to those atoms.", "Electrons between the atoms, as in an electride, count as an atom's unless the density has a maximum there.", "The values leave out spin–orbit coupling."], "values": {"mean_charges_e": {"Pd": -0.23, "Cu": 0.3, "Sb": 0.64}, "charges_of_unlike_sites_e": {"Pd1": -0.17, "Pd2": -0.27, "Pd3": -0.22}, "mean_basin_volumes_Å3": {"Pd": 17.5, "Cu": 11.7, "Sb": 18.7}}, "structure": {"cell": {"a": 3.982, "c": 21.656}, "sites": [["Pd", "2a", 0, 0, 0], ["Pd", "4d", 0, 0.5, 0.25], ["Pd", "8g", 0, 0.5, 0.0863], ["Cu", "2b", 0, 0, 0.5], ["Sb", "4e", 0, 0, 0.1659]], "relaxed_in": "r²SCAN", "starting_structure": "a calculated one from the Alexandria database"}, "ground_state": {"method": "r²SCAN", "program": "our DFT code", "energy_above_hull_meV_per_atom": 86, "magnetic_order": "none"}, "run_times": {"this_property": ["Our DFT code, r²SCAN single point with Bader charges (10 atoms, 675 k-points): 64 s on 4 vCPUs (Intel Xeon)."]}}